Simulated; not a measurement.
{"formula": "K2AgCuF6", "space_group": "Fm-3m", "property": "orbital make-up of the electronic states", "method": {"name": "r²SCAN+U (U = 3 eV on Cu), with Löwdin's projections of the states", "program": "our DFT code", "known_error": "In our tests on eleven compounds of Cr to Ni, VASP's U, which acts on other orbitals than our DFT code's, gave the d states 1 to 9 points more of the valence edge, in one made the lowest empty state another band's, and moved the d states' centre up by up to 0.4 eV and the anion's p down by up to 0.6 in the five where those were compared, while another choice of orbitals often changes a share by 10 to 60% of itself."}, "notes": ["Our DFT code projects the states on free atoms' orbitals, made orthogonal by Löwdin's method, and our own script averages over energy, so counts and shares are approximate.", "A shell's centre is the mean energy of the middle 80% of its filled states, over all its element's atoms, and its marks are the means around their 10% and 90% points. Its count includes its share of the bonds, so a formally empty shell has one too.", "What a shell has below the lowest energy that is counted, as in the 2s bands of N, O and F, is left out, so its count can be short.", "Energies are from the valence-band top, and states are counted down to −12 eV, or −17 for K 3p. A shell may have gaps between its marks, so its centre is a mean and needn't be a level. Weight in a distant band can pull a mark far out, and the centre too.", "The U lowers the filled states of the shell that it acts on and raises the empty ones, so these figures depend on its size.", "The shares of the highest filled and the lowest empty state are means over any states that are degenerate with them. Those within 0.3 eV can differ, since a flatter band nearby can outweigh that state.", "The rest of the states lies in shells that aren't named, such as most elements' outer s, or in no orbital, as between the atoms. Most metals' empty p shells aren't projected on, so their neighbours' counts and shares take in part of that weight.", "The remaining notes are on the crystal's structure and ground state.", "In our tests on five chlorides and bromides, the gap in r²SCAN with a U was up to 1.5 eV too narrow. We have tested no fluoride, whose gap may be several eV too narrow.", "r²SCAN+U can choose the wrong magnetic order, or give one to a crystal that really has none.", "Where Cu is beyond divalent, the gap and the moments can be false: r²SCAN with a U gave both to LaCuO₃, whose films are paramagnetic metals (Wang et al., arXiv:2504.07369, 2025)."], "caution": "The crystal's structure or ground state is in some doubt; see the notes after the results.", "values": {"filled_shells": {"K 3p": {"electrons_per_atom": 6.0, "centre_eV": -12.0, "lower_mark_eV": -12.1, "upper_mark_eV": -11.9}, "Ag 4d": {"electrons_per_atom": 9.6, "centre_eV": -1.74, "lower_mark_eV": -4.3, "upper_mark_eV": -0.4}, "Cu 3d": {"electrons_per_atom": 8.9, "centre_eV": -4.9, "lower_mark_eV": -6.9, "upper_mark_eV": -2.2}, "F 2p": {"electrons_per_atom": 5.7, "centre_eV": -3.69, "lower_mark_eV": -5.7, "upper_mark_eV": -2.3}}, "shares_within_0.3_eV_of_the_valence_band_top_percent": {"Ag 4d": 61, "F 2p": 32, "Cu 3d": 5, "the rest": 2}, "shares_within_0.3_eV_of_the_conduction_band_bottom_percent": {"Cu 3d": 54, "F 2p": 29, "Ag 4d": 11, "the rest": 5}, "shares_of_the_highest_filled_state_percent": {"Ag 4d": 59, "F 2p": 36, "Cu 3d": 4, "the rest": 1}, "shares_of_the_lowest_empty_state_percent": {"Cu 3d": 65, "F 2p": 25, "Ag 4d": 3, "the rest": 7}}, "structure": {"cell": {"a": 8.363}, "sites": [["K", "8c", 0.25, 0.25, 0.25], ["Ag", "4a", 0, 0, 0], ["Cu", "4b", 0.5, 0.5, 0.5], ["F", "24e", 0.2697, 0, 0]], "relaxed_in": "r²SCAN+U (U = 3 eV on Cu)", "starting_structure": "a calculated one from the Open Quantum Materials Database"}, "ground_state": {"method": "r²SCAN+U", "program": "our DFT code", "energy_above_hull_meV_per_atom": 19, "magnetic_order": "antiferromagnetic"}, "notes_on_the_results": {"notes": ["The highest energy at which K 3p holds most of the states is −11.92 eV, and the next band begins 4.70 eV above that.", "The remaining notes are on the crystal's structure and ground state.", "Another structure of this formula, one from OQMD in space group P2_1/c, lies 12 meV per atom below the crystal.", "The electrons with a U may settle in several states, and this is the lowest that a search found in this cell."]}, "run_times": {"this_property": ["Our DFT code, r²SCAN+U single point with density of states (20 atoms, 6×6×6 k-mesh, 11×11×11 k-mesh for the density of states, spin-polarised): 2.1 min on 16 vCPUs (Intel Xeon)."]}}